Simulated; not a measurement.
{"formula": "Ba2AgNi3F12", "space_group": "C2/m", "property": "phonon spectrum", "method": {"name": "harmonic phonons by finite displacements in r²SCAN+U", "program": "Our DFT code for the forces and phonopy 4.13 for the interpolation, with our own scripts for the force constants and sums", "known_error": "In our tests of r²SCAN, 11 of 136 crystals with a measured structure had an imaginary mode, and in 7 crystals whose lowest mode was at 20i to 73i cm⁻¹, VASP's lay within 9 cm⁻¹ of it."}, "notes": ["The force constants are from frozen waves at 6 distinct wavevectors, on a superlattice that is at least 13 Å across.", "The LO–TO splitting is from Born charges and ε∞ found by perturbation theory in our DFT code with PBEsol+U, on the crystal as relaxed in PBEsol+U, with a U of 5 eV on Ag and 6.2 eV on Ni, so the longitudinal modes and the highest frequency are less sure than the rest.", "The optical frequencies at Γ are without the shift of the longitudinal modes.", "The zone's boundary is listed only where a wave doubles the cell.", "The forces are those of its calculated ferrimagnetic order at 0 K.", "The dispersion's lines are in the reciprocal axes of the conventional cell, and run from Γ up to the wave that doubles the primitive cell. A point with * is interpolated, which is least sure for the lowest branches, and can make a real mode imaginary. At ζ = 0 the longitudinal modes have their shift for that direction.", "A negative frequency is an imaginary one.", "Wavevectors q are in the reciprocal axes of the conventional cell.", "The remaining notes are on the crystal's structure and ground state.", "r²SCAN+U can choose the wrong magnetic order, or give one to a crystal that really has none."], "caution": "Some of these results are doubtful; see the notes after them.", "values": {"has_imaginary_modes": true, "most_imaginary_frequency_cm-1": -69, "most_imaginary_at": "q = (0, 0, 1/2)", "highest_frequency_cm-1": 574, "optical_frequencies_at_gamma_cm-1": [-30, -23, 40, 54, 59, 71, 78, 95, 96, 107, 108, 124, 128, 140, 144, 146, 147, 159, 164, 187, 190, 195, 206, 214, 224, 227, 230, 250, 252, 256, 269, 273, 275, 307, 317, 325, 326, 338, 350, 371, 373, 399, 406, 416, 435, 445, 454, 511, 516, 530, 535], "highest_longitudinal_frequency_at_gamma_cm-1": 574, "frequencies_at_zone_boundary_cm-1": {"q = (0, 0, 1/2)": [-69, 11, 24, 44, 51, 54, 62, 73, 82, 91, 103, 104, 108, 123, 123, 127, 128, 142, 142, 158, 163, 174, 182, 190, 191, 206, 210, 214, 216, 247, 247, 253, 258, 278, 290, 293, 295, 302, 327, 327, 332, 356, 371, 397, 406, 412, 419, 421, 457, 466, 508, 524, 536, 539], "q = (1/2, 1/2, 1/2)": [-69, -28, 19, 38, 50, 53, 69, 70, 73, 86, 91, 96, 116, 118, 124, 128, 135, 135, 142, 155, 162, 164, 180, 192, 202, 211, 215, 222, 227, 235, 239, 262, 264, 270, 288, 288, 298, 299, 328, 333, 351, 354, 363, 398, 406, 411, 414, 416, 442, 459, 516, 525, 543, 543], "q = (1, 0, 1/2)": [-67, 23, 27, 37, 54, 54, 66, 67, 70, 75, 76, 92, 93, 109, 117, 137, 139, 146, 149, 166, 172, 177, 180, 192, 193, 200, 201, 210, 219, 240, 251, 257, 264, 274, 285, 302, 309, 315, 318, 322, 338, 346, 370, 389, 398, 417, 422, 437, 453, 458, 510, 520, 539, 548], "q = (1, 0, 0)": [-55, -37, -18, 21, 46, 49, 61, 70, 72, 73, 98, 104, 108, 110, 114, 121, 146, 148, 155, 155, 167, 180, 185, 186, 191, 207, 212, 213, 220, 240, 251, 252, 262, 284, 291, 295, 301, 307, 309, 316, 328, 348, 384, 396, 407, 416, 418, 421, 447, 464, 507, 527, 541, 553], "q = (1/2, 1/2, 0)": [-45, -35, -7, 44, 53, 57, 67, 67, 71, 73, 77, 93, 110, 111, 117, 129, 136, 146, 154, 160, 166, 168, 180, 197, 205, 205, 212, 212, 230, 235, 242, 246, 256, 286, 289, 294, 302, 306, 317, 333, 336, 356, 371, 400, 405, 407, 413, 420, 440, 459, 520, 528, 540, 548]}, "dispersion_cm-1": {"(ζ, 0, 0)": {"ζ = 0": [-23, -23, 0, 0, 0, 40, 54, 59, 71, 81, 95, 96, 107, 108, 125, 128, 140, 144, 146, 153, 159, 164, 187, 195, 201, 207, 214, 226, 227, 238, 250, 251, 258, 273, 273, 275, 307, 317, 325, 326, 338, 351, 371, 388, 399, 406, 426, 445, 454, 470, 511, 516, 530, 571], "ζ = 1/2*": [-33, -25, -21, 32, 37, 49, 56, 57, 73, 82, 85, 95, 105, 116, 119, 128, 142, 143, 147, 157, 162, 178, 188, 189, 201, 204, 204, 217, 221, 238, 249, 256, 267, 271, 275, 294, 302, 311, 322, 326, 339, 341, 385, 389, 394, 410, 421, 443, 449, 465, 508, 523, 535, 563], "ζ = 1": [-55, -37, -18, 21, 46, 49, 61, 70, 72, 73, 98, 104, 108, 110, 114, 121, 146, 148, 155, 155, 167, 180, 185, 186, 191, 207, 212, 213, 220, 240, 251, 252, 262, 284, 291, 295, 301, 307, 309, 316, 328, 348, 384, 396, 407, 416, 418, 421, 447, 464, 507, 527, 541, 553]}, "(0, ζ, 0)": {"ζ = 0": [-30, -23, 0, 0, 0, 54, 59, 71, 78, 84, 95, 96, 107, 108, 124, 131, 140, 144, 147, 151, 159, 167, 187, 190, 202, 209, 214, 224, 230, 232, 250, 251, 256, 269, 273, 275, 307, 317, 325, 326, 350, 357, 371, 373, 406, 416, 429, 435, 445, 475, 516, 525, 530, 535], "ζ = 1/2*": [-40, -29, 25, 34, 44, 64, 64, 67, 71, 73, 87, 90, 104, 104, 117, 125, 137, 149, 152, 159, 166, 173, 178, 199, 204, 210, 212, 219, 232, 232, 236, 245, 258, 277, 296, 296, 299, 303, 322, 329, 335, 356, 370, 401, 404, 405, 419, 429, 431, 462, 522, 525, 538, 547], "ζ = 1": [-55, -37, -18, 21, 46, 49, 61, 70, 72, 73, 98, 104, 108, 110, 114, 121, 146, 148, 155, 155, 167, 180, 185, 186, 191, 207, 212, 213, 220, 240, 251, 252, 262, 284, 291, 295, 301, 307, 309, 316, 328, 348, 384, 396, 407, 416, 418, 421, 447, 464, 507, 527, 541, 553]}, "(0, 0, ζ)": {"ζ = 0": [-23, 0, 0, 0, 40, 54, 55, 59, 77, 89, 95, 96, 107, 108, 125, 128, 140, 144, 146, 147, 164, 164, 187, 195, 197, 207, 214, 225, 227, 237, 250, 251, 260, 273, 275, 284, 315, 317, 325, 326, 338, 354, 371, 375, 399, 406, 420, 445, 454, 481, 511, 516, 530, 536], "ζ = 1/4*": [-54, 19, 27, 30, 43, 57, 61, 62, 74, 87, 99, 103, 106, 115, 124, 128, 137, 139, 146, 153, 162, 175, 185, 189, 193, 206, 208, 218, 228, 238, 250, 256, 262, 272, 276, 285, 305, 324, 324, 326, 330, 355, 373, 385, 399, 407, 420, 442, 450, 474, 509, 521, 534, 536], "ζ = 1/2": [-69, 11, 24, 44, 51, 54, 62, 73, 82, 91, 103, 104, 108, 123, 123, 127, 128, 142, 142, 158, 163, 174, 182, 190, 191, 206, 210, 214, 216, 247, 247, 253, 258, 278, 290, 293, 295, 302, 327, 327, 332, 356, 371, 397, 406, 412, 419, 421, 457, 466, 508, 524, 536, 539]}}, "density_of_states": {"bin_width_cm-1": 40, "percent_of_modes": [3, 10, 10, 10, 9, 10, 8, 8, 6, 4, 8, 3, 2, 6, 0], "percent_imaginary": 4.1}, "mean_frequency_cm-1": null, "zero_point_energy_meV_per_atom": null, "vibrational_entropy_J_per_K_mol_atoms": null, "isochoric_heat_capacity_J_per_K_mol_atoms": null}, "structure": {"cell": {"a": 11.837, "b": 7.143, "c": 7.249, "beta": 123.72}, "sites": [["Ag", "2a", 0, 0, 0], ["Ba", "4i", 0.3947, 0, 0.6452], ["Ni", "2c", 0, 0, 0.5], ["Ni", "4e", 0.25, 0.25, 0], ["F", "4i", 0.1577, 0, 0.4895], ["F", "4i", 0.325, 0, 0.0119], ["F", "8j", 0.0694, 0.2172, 0.7187], ["F", "8j", 0.16, 0.1962, 0.1663]], "relaxed_in": "r²SCAN+U (U = 2.4 eV on Ni)", "starting_structure": "a calculated one from the Alexandria database"}, "ground_state": {"method": "r²SCAN+U", "program": "our DFT code", "energy_above_hull_meV_per_atom": 79, "magnetic_order": "ferrimagnetic"}, "notes_on_the_results": {"notes": ["There are imaginary modes at 6 of the 6 wavevectors that were calculated. The lowest calculated mode is 69i cm⁻¹ at q = (0, 0, 1/2). It has 90% of its kinetic energy on F. F moves furthest. So the crystal would distort at 0 K, unless zero-point motion prevents it. Heat can make such a structure stable, which harmonic phonons can't show.", "The sums over the modes don't count as values, since they need every mode to be real. With every imaginary mode, which is 4.1% of all, taken as a real one of the same size, the sums over the zone give a mean frequency of 237 cm⁻¹, a zero-point energy of 44.0 meV per atom, and at 298 K an entropy of 29.9 and a heat capacity of 21.8 J/(K·mol of atoms). The lowest gap in the spectrum runs from 483 to 507 cm⁻¹.", "The remaining notes are on the crystal's structure and ground state.", "The crystal's relaxation moved far from the starting structure.", "The crystal's relaxation began in space group R-3m with 18 atoms in the primitive cell, and didn't keep that symmetry.", "The crystal has moments on Ag, which has no U, and in our tests on such compounds the gap in r²SCAN+U was typically a third of HSE06's."]}, "run_times": {"this_property": ["Our DFT code, r²SCAN+U single point, 146 runs (spin-polarised): from 31 s (18 atoms, 6×6×6 k-mesh) to 9.2 min (36 atoms, 108 k-points) on 16 vCPUs, summing to 7.0 h.", "Our DFT code, PBEsol+U single point, 4 runs (18 atoms, spin-polarised): from 11 s (24 k-points, light settings) to 26 s (48 k-points) on 4 vCPUs (Intel Xeon), summing to 74 s.", "Our DFT code, PBEsol+U single point (18 atoms, 144 k-points, spin-polarised): 11 s on 16 vCPUs (AMD EPYC).", "Our DFT code, PBEsol+U search for the lowest filling of the orbitals, 2 runs (18 atoms, 12 k-points, spin-polarised, light settings): 14 to 32 s each on 4 vCPUs (Intel Xeon).", "Our DFT code, PBEsol+U relaxation (18 atoms, 48 k-points, spin-polarised, 7 steps): 14 s on 16 vCPUs (AMD EPYC).", "Our DFT code, PBEsol+U single point with band energies, 2 runs (18 atoms, 144 k-points, spin-polarised): 9 s (bands at 15 k-points) and 15 s (bands at 68 k-points) on 16 vCPUs (AMD EPYC).", "Our DFT code, PBEsol+U DFPT permittivity and Born charges with their ground state (18 atoms, 105 k-points, further k-points of its own for the field's response, spin-polarised): 72 s on 16 vCPUs (AMD EPYC).", "phonopy, phonon spectrum and thermal properties from given force constants (18 atoms): 7 s on 4 vCPUs (AMD EPYC).", "phonopy, phonon density of states from given force constants (18 atoms): 3 s on 4 vCPUs (AMD EPYC).", "phonopy, phonon dispersion from given force constants (18 atoms): 2 s on 4 vCPUs (AMD EPYC).", "Together these used 113 vCPU-hours."]}}